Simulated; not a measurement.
{"material": "amorphous Zr₆₆Ta₃₄ oxide", "family": "amorphous high-κ oxides", "design": {"base": "Zr", "second": "Ta", "second_percent": 34, "third": null, "third_percent": 0, "fourth": null, "fourth_percent": 0, "nitrogen": 0}, "nominal_atomic_percent": {"O": 68.45, "Ta": 10.73, "Zr": 20.82}, "method": "One cell of this glass, which learned potentials quenched from the melt and DFT then relaxed. One cell's values scatter about the glass's. Springs kept the hot anions from pairing. So fast a quench leaves more disorder than a real glass has, and the composition may really crystallise or unmix. VASP then calculated the cells in r²SCAN+rVV10 at one k-point, without spin. A cell counts as relaxed if no force is over 0.15 eV/Å. A learned potential proposes how the ions follow a strain or a field, and directions in which it slides are pinned. That can leave one cell's modulus a fifth too high. The moduli are Voigt's averages, an upper bound. Neighbours are counted within 1.32 times the cation's usual distance to its three nearest anions, and their means are over the cations. The mean bond length averages each kind of bond's median. The formation energy is from the elements' crystals and molecules, whose runs had their own cutoff and k-meshes, with no correction. The electrons' responses are plain r²SCAN's. The spectrum is of independent electrons on a finer mesh, with the empty bands raised by HSE06's shift. Tauc's line is fitted where α is 30,000 to 200,000 per cm, and no gap is given where it ends well below the cells' lowest transitions. The index is at 633 nm, from ε∞ in a finite field, with that spectrum's dispersion.", "check_against_measurements": {"summary": "Against measurements on dense films and bulk glasses of oxides and oxynitrides, this method's mean error, and its root-mean-square error in a change, were: density 1% low and 5% (45 cases); Young's modulus 18% low and 21% (29 cases); index 1% high and 3% (34 cases); dielectric constant κ 3% low and 37% (76 cases); Tauc gap 13% low and 23% (31 cases, and 1 with no value). Over amorphous materials of all sorts, they were 1% high and 2% for 50 bond lengths, and 1% high and 13% for 53 coordination numbers. No formation energy or thermal conductivity was compared.", "properties": {"density": {"bar": "met", "least_change_taken_as_resolved": "12%"}, "Young's modulus": {"bar": "missed, with an error in a change of 21% (23% among films), against a bar of 11% and 64% for predicting no change", "least_change_taken_as_resolved": "26%"}, "refractive index": {"bar": "missed, with an error in a change of 4.1% among films, against a bar of 3.5% and 19% for predicting no change", "least_change_taken_as_resolved": "7%"}, "dielectric constant κ": {"bar": "missed, with an error in a change of 37% (45% among films), against a bar of 15% and 90% for predicting no change", "least_change_taken_as_resolved": "57%"}, "Tauc gap": {"bar": "missed, with an error in a change of 23%, against a bar of 9% and 39% for predicting no change", "least_change_taken_as_resolved": "26%"}, "mean bond length": {"bar": "missed, with an error in a change of 2.7% among films, against a bar of 2% and 22% for predicting no change", "least_change_taken_as_resolved": "4%"}, "mean coordination number": {"bar": "missed, with an error in a change of 13% (15% among films), against a bar of 10% and 69% for predicting no change", "least_change_taken_as_resolved": "17%"}}}, "known_limit": "In the comparison with measurements, five of nine films with much La or Zr had a calculated κ of 1.6 to 1.8 times the measured one, though two of LaLuO₃ had a third too little. So a rise in κ that comes from adding either may not be real.", "atoms_in_the_cell": {"O": 67, "Ta": 10, "Zr": 21}, "density_g_per_cm3": 6.167, "youngs_modulus_gpa": 126.923, "mean_coordination": 6.226, "mean_bond_length_angstrom": 2.08, "formation_energy_ev_per_atom": -3.436, "static_dielectric_constant": 18.747, "refractive_index": 2.136, "tauc_gap_ev": 5.08, "bulk_modulus_gpa": 108.099, "shear_modulus_gpa": 48.655, "electronic_dielectric_constant": 4.398, "hse06_gap_between_levels_at_gamma_ev": 5.077, "failures": [], "structure_from_the_learned_potential": {"cubic_cell_side_angstrom": 10.9, "positions_angstrom": {"O": [[5.217, 3.955, 5.751], [5.401, 9.187, 4.322], [10.458, 9.659, 10.718], [10.011, 4.658, 4.8], [9.23, 7.017, 7.705], [1.185, 0.432, 1.611], [1.496, 6.697, 9.466], [5.256, 3.327, 0.219], [8.269, 7.594, 10.708], [1.16, 6.625, 6.396], [4.34, 6.829, 4.769], [6.891, 6.788, 8.319], [3.982, 8.844, 7.154], [7.432, 0.238, 3.681], [7.032, 5.157, 10.869], [7.277, 1.602, 8.266], [8.55, 2.986, 3.102], [0.27, 8.705, 8.435], [2.131, 8.09, 3.83], [9.724, 1.168, 4.663], [2.443, 9.052, 1.216], [5.107, 3.133, 8.413], [8.866, 9.143, 5.672], [2.495, 2.741, 1.156], [5.081, 0.337, 8.166], [4.433, 6.22, 7.577], [0.156, 3.552, 0.108], [2.66, 6.371, 0.926], [3.164, 10.387, 3.73], [0.221, 7.504, 0.737], [4.789, 10.575, 1.479], [1.257, 2.75, 8.945], [3.386, 8.971, 9.647], [1.437, 10.755, 9.473], [10.623, 8.937, 2.845], [7.011, 7.11, 5.419], [8.504, 10.043, 8.838], [8.236, 4.112, 8.822], [8.22, 2.959, 0.545], [2.738, 1.572, 7.248], [6.791, 5.743, 2.978], [9.62, 5.653, 1.653], [7.627, 2.936, 5.927], [6.071, 1.794, 2.247], [3.858, 1.821, 3.055], [3.149, 4.466, 9.875], [7.791, 8.354, 2.852], [0.098, 4.825, 7.73], [4.073, 4.738, 2.412], [1.316, 4.996, 2.524], [8.994, 10.57, 1.787], [6.558, 9.162, 7.531], [3.309, 1.509, 10.007], [2.717, 4.227, 7.041], [5.172, 0.958, 5.473], [6.737, 0.954, 10.674], [10.578, 2.761, 6.471], [2.598, 5.022, 4.641], [0.586, 10.596, 4.341], [4.811, 7.536, 2.256], [2.225, 10.242, 6.275], [4.938, 6.959, 10.438], [5.899, 9.341, 10.098], [1.455, 2.7, 4.664], [10.145, 1.411, 9.765], [10.029, 5.648, 9.812], [10.63, 0.233, 7.187]], "Ta": [[0.286, 6.773, 8.014], [10.318, 10.583, 8.912], [9.193, 2.946, 5.014], [3.12, 3.063, 8.59], [7.867, 8.032, 6.773], [4.049, 5.303, 6.026], [6.33, 7.475, 3.587], [1.527, 9.898, 2.813], [8.123, 6.109, 9.608], [6.705, 10.729, 9.056]], "Zr": [[0.621, 5.517, 0.69], [5.067, 7.858, 8.568], [6.864, 2.968, 9.872], [1.244, 1.656, 10.803], [9.293, 10.197, 3.961], [0.832, 4.497, 5.82], [4.332, 5.235, 0.371], [5.924, 2.203, 6.745], [2.916, 6.404, 2.984], [4.362, 1.687, 1.02], [7.907, 1.35, 1.829], [0.994, 1.026, 5.843], [2.607, 3.354, 3.111], [8.069, 4.628, 1.877], [3.124, 10.594, 8.079], [3.491, 8.918, 5.162], [4.423, 8.789, 0.639], [10.233, 3.545, 9.123], [5.336, 0.319, 3.634], [1.377, 8.599, 10.33], [9.423, 8.579, 1.192]]}}, "structure_relaxed_by_dft": {"cubic_cell_side_angstrom": 10.89, "positions_angstrom": {"O": [[5.209, 3.935, 5.736], [5.392, 9.173, 4.325], [10.425, 9.633, 10.694], [10.013, 4.665, 4.779], [9.229, 7.006, 7.726], [1.176, 0.434, 1.615], [1.509, 6.704, 9.459], [5.258, 3.321, 0.219], [8.271, 7.574, 10.695], [1.226, 6.637, 6.386], [4.35, 6.815, 4.767], [6.885, 6.814, 8.314], [3.952, 8.831, 7.164], [7.429, 0.233, 3.664], [7.016, 5.156, 10.844], [7.279, 1.59, 8.261], [8.54, 2.992, 3.092], [0.289, 8.708, 8.411], [2.128, 8.082, 3.825], [9.733, 1.179, 4.639], [2.438, 9.046, 1.219], [5.107, 3.131, 8.409], [8.855, 9.163, 5.689], [2.508, 2.74, 1.144], [5.069, 0.342, 8.163], [4.437, 6.2, 7.585], [0.157, 3.546, 0.109], [2.664, 6.372, 0.93], [3.159, 10.374, 3.735], [0.226, 7.498, 0.748], [4.788, 10.558, 1.489], [1.255, 2.752, 8.939], [3.38, 8.972, 9.649], [1.425, 10.751, 9.481], [10.613, 8.93, 2.85], [7.016, 7.112, 5.436], [8.493, 9.998, 8.782], [8.229, 4.12, 8.805], [8.211, 2.954, 0.54], [2.742, 1.579, 7.243], [6.774, 5.74, 2.976], [9.604, 5.648, 1.644], [7.623, 2.929, 5.929], [6.062, 1.806, 2.251], [3.845, 1.798, 3.04], [3.142, 4.465, 9.871], [7.787, 8.34, 2.865], [0.091, 4.842, 7.696], [4.078, 4.73, 2.41], [1.321, 4.98, 2.525], [8.973, 10.539, 1.77], [6.518, 9.174, 7.512], [3.304, 1.51, 9.984], [2.712, 4.224, 7.036], [5.169, 0.942, 5.472], [6.708, 0.956, 10.664], [10.569, 2.771, 6.461], [2.609, 5.01, 4.631], [0.583, 10.571, 4.35], [4.805, 7.522, 2.263], [2.237, 10.253, 6.264], [4.93, 6.956, 10.436], [5.889, 9.336, 10.094], [1.456, 2.704, 4.664], [10.116, 1.409, 9.753], [10.04, 5.635, 9.805], [10.625, 0.253, 7.185]], "Ta": [[0.319, 6.781, 7.994], [10.305, 10.575, 8.908], [9.183, 2.949, 4.999], [3.118, 3.064, 8.586], [7.862, 8.047, 6.797], [4.048, 5.291, 6.026], [6.32, 7.467, 3.61], [1.519, 9.876, 2.82], [8.136, 6.099, 9.573], [6.697, 10.71, 9.033]], "Zr": [[0.62, 5.513, 0.695], [5.046, 7.848, 8.566], [6.858, 2.969, 9.861], [1.24, 1.661, 10.813], [9.282, 10.184, 3.967], [0.832, 4.5, 5.799], [4.339, 5.225, 0.376], [5.918, 2.196, 6.737], [2.917, 6.397, 2.987], [4.376, 1.669, 1.009], [7.898, 1.338, 1.817], [0.994, 1.03, 5.836], [2.61, 3.347, 3.104], [8.043, 4.625, 1.864], [3.113, 10.593, 8.085], [3.483, 8.91, 5.173], [4.421, 8.773, 0.648], [10.237, 3.545, 9.098], [5.327, 0.316, 3.626], [1.368, 8.6, 10.331], [9.402, 8.551, 1.203]]}}, "run_times": ["melt and quench on the learned potential PET-MAD-S 1.6 (with VASP's single points, to correct its pressure), 6 runs (98 to 102 atoms): 5,400 to 8,865 s each on 4 vCPUs (AMD EPYC).", "r²SCAN+rVV10 relaxation in VASP, 6 runs (98 to 102 atoms): 266 to 1,012 s each on 16 vCPUs (AMD EPYC, Intel Xeon).", "r²SCAN response to a field in VASP, 4 runs (98 to 102 atoms): 1,520 to 2,243 s each on 16 vCPUs (AMD EPYC).", "r²SCAN+rVV10 force constants in VASP, 4 runs (98 to 102 atoms): 425 to 784 s each on 16 vCPUs (AMD EPYC, Intel Xeon).", "r²SCAN+rVV10 elastic constants in VASP, 6 runs (98 to 102 atoms): 612 to 1,377 s each on 16 vCPUs (AMD EPYC, Intel Xeon).", "HSE06 levels in VASP, 4 runs (98 to 102 atoms): 181 to 383 s each on 16 vCPUs (AMD EPYC, Intel Xeon).", "r²SCAN optical spectrum in VASP, 4 runs (98 to 102 atoms): 546 to 744 s each on 16 vCPUs (AMD EPYC, Intel Xeon)."]}